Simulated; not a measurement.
{"formula": "NiAuO2", "space_group": "R-3m", "property": "magnetic ground state among collinear orders", "method": {"name": "r²SCAN+U (U = 2.4 eV on Ni)", "program": "dft", "known_error": "On oxides and halides with a U in our tests, it told rightly whether a magnet has a net moment or is an antiferromagnet in 158 of 184, missed measured ordered moments by 0.3 μB on average, and gave an order to 10 of 11 that really have none. Its competing phases and elements may have used any of our builds. Put on one zero, their energies agreed within 0.13 meV per atom in nine of ten, but about one magnetic run in fifty ended in another state."}, "notes": ["The moments are spins alone, and a site's is that within a sphere whose radius is about 0.4 of its atom's shortest bond.", "The values with spin–orbit coupling rest on a further run, with no atom moved and the spins started along c. All the others leave it out.", "The polarisation is averaged over about 0.1 eV.", "Moments that are too large can reverse the polarisation's sign, as they do in iron."], "caution": "Some of these results are doubtful; see the notes after them.", "structure": {"cell": {"a": 2.98, "c": 18.051}, "sites": [["Ni", "3a", 0, 0, 0], ["Au", "3b", 0, 0, 0.5], ["O", "6c", 0, 0, 0.3892]], "relaxed_in": "r²SCAN+U (U = 2.4 eV on Ni)", "starting_structure": "a calculated one from the Materials Project"}, "values": {"magnetic_order": "ferromagnetic", "kind_of_order_is_decided_in_this_method": false, "net_moment_μB_per_formula_unit": 1.16, "magnetisation_T": 0.29, "site_moments_μB": {"Ni": 1.41, "Au": -0.13, "O": -0.06}, "spin_polarisation_at_fermi_level_percent": 33, "with_spin_orbit": {"sizes_of_spin_moments_μB": {"Ni": 1.43}, "net_spin_moment_μB_per_formula_unit": 1.27}, "without_it_on_the_same_k_points": {"sizes_of_spin_moments_μB": {"Ni": 1.41}, "net_spin_moment_μB_per_formula_unit": 1.17}, "list_of_orders": [{"order": "parallel spins", "energy_meV_per_magnetic_atom": 0}, {"order": "spins opposed in half of the Ni–Ni pairs at 2.98 Å and half at 6.26 Å", "energy_meV_per_magnetic_atom": 4.8}, {"order": "spins opposed in 2/3 of the Ni–Ni pairs at 2.98 Å and 2/3 at 6.26 Å", "energy_meV_per_magnetic_atom": 13.4}, {"order": "spins opposed in none of the Ni–Ni pairs at 2.98 Å and all at 6.26 Å", "energy_meV_per_magnetic_atom": 16.3}]}, "ground_state": {"method": "r²SCAN+U", "program": "dft", "energy_above_hull_meV_per_atom": 0}, "notes_on_the_results": {"notes": ["By their coarse meshes of k-points, the list's energies can be several meV off.", "The magnetic order is undecided, since the lowest states are too close to rank with confidence. One of them has opposed spins and no net moment, and the values are for another.", "This is the lowest state found from 17 collinear starts. The list's distances and energies, per Ni, are from rougher runs with fewer k-points, on the structure relaxed from parallel spins. With the two compared states relaxed and with the full k-points, the best other state (spins opposed in 2/3 of the pairs at 2.98 Å and 2/3 at 6.26 Å) lies 2.0 meV per Ni higher. The list leaves out further states, from +40 up.", "The electrons with a U may settle in several states, and this is the lowest that a search found in this cell.", "It isn't a half-metal: the minority spin has a gap of 2.11 eV, but the Fermi level lies 0.21 eV below it.", "The crystal comes out as a metal with its U, which suits insulators: a U favours moments, and an order of charges or orbitals that would open a gap can be missed."]}}